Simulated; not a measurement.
{"formula": "In4I4Br", "space_group": "C2/m", "property": "Bader charges", "method": {"name": "r²SCAN+rVV10, with Bader's analysis of the density", "program": "our DFT code", "known_error": "In our tests on over 100 crystals, our DFT code's and VASP's mean charges of an element differed by 0.01 e in the median, and by about 0.3 e at most, in perchlorates, where our DFT code's match a calculation with all the electrons."}, "notes": ["A Bader charge is not an oxidation state: in a salt it's usually smaller, and in an alloy it also counts how the atoms share the space.", "Our own script averages the atoms' charges, and gives any maximum of the density on a bond between two like atoms of a non-metal or metalloid to those atoms.", "Electrons between the atoms, as in an electride, count as an atom's unless the density has a maximum there.", "The values leave out spin–orbit coupling."], "structure": {"cell": {"a": 15.011, "b": 4.621, "c": 11.454, "beta": 118.89}, "sites": [["In", "4i", 0.2026, 0, 0.3045], ["In", "4i", 0.4135, 0, 0.1109], ["I", "4i", 0.1979, 0, 0.8076], ["I", "4i", 0.3992, 0, 0.5885], ["Br", "2a", 0, 0, 0]], "relaxed_in": "r²SCAN+rVV10", "starting_structure": "a calculated one from the Alexandria database"}, "values": {"mean_charges_e": {"In": 0.71, "I": -0.54, "Br": -0.67}, "mean_basin_volumes_Å3": {"In": 28.3, "I": 48.8, "Br": 36.5}}, "ground_state": {"method": "r²SCAN+rVV10", "program": "our DFT code", "energy_above_hull_meV_per_atom": 108, "magnetic_order": "none"}, "run_times": {"this_property": ["Our DFT code, r²SCAN+rVV10 single point with Bader charges (9 atoms, 288 k-points): 26 s on 16 vCPUs (Intel Xeon)."]}}